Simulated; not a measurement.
{"material": "amorphous SiO₂/largely crystalline HfO₂ with an oxide layer of 75% Tb and 25% Ca", "family": "dipole layers between amorphous silica and largely crystalline hafnia", "design": {"dopant": "Tb", "codopant": "Ca", "share": 25}, "added_cations_1e14_per_cm2": {"Ca": 1.81, "Tb": 5.44}, "method": "Learned potentials made this structure. NEP89 quenched the two films, and PET-MAD relaxed them, and then, with every mass set to 25 u, melted the middle of the stack at 5000 K, held it at 3200 K for 4.5 ps, cooled it to 1400 K in 9 ps and then to 100 K, and relaxed it. r²SCAN in our DFT code at 500 eV (PAW, Γ point, dipole correction) then relaxed it for up to 12 steps, towards 0.12 eV/Å. Atoms tagged 0 stayed where the potentials put them, and those tagged 2 moved as one body. The undoped stacks' and crystalline oxides' values were calculated beforehand in our DFT code, with the same PAW files. A threshold shift is the vacuum step of a blank, which is the same stack with a layer of HfO₂, less this stack's. The learned potential is poor for open 4f shells, so it melted Y in place of Tb, and only the DFT relaxation tells the two apart. There Tb is trivalent, with its 4f electrons held in the core, so their levels are left out of the gap.", "check_against_measurements": "This method missed its check: for six elements, differences between mean shifts were 0.32 V off, where 0.25 was allowed and predicting no change gives 0.44. That supports a large change's direction, and not its size. The other quantities are unchecked. No measured shift was compared for Ca. No measured shift was compared for Tb.", "limits": "There is no silicon channel, gate metal or fixed charge, and the layer was put at the interface by hand. The potentials have no explicit long-range electrostatics. PET-MAD's energies favour large dipoles more than r²SCAN's do, so it probably exaggerates differences between layers. The slab's free faces can set its gap. The melt's height is fixed by an assumed volume for each oxide, which the added thickness mostly repeats.", "note": "This is one small glass. Its step scatters from glass to glass by 0.6 to 1.2 V, depending on the layer, so only the mean of many is a prediction. A state's shares are as our DFT code divides it among the atoms, and another division would give other shares.", "caution": "Some of these results are doubtful; see the notes after them.", "zero_of_the_shifts": "The blank only adds HfO₂ to HfO₂, which should shift nothing, yet its vacuum step lies 0.26 ± 0.05 V from that of the stack with no layer, for an unknown cause. So the zero of these shifts is unsure by about that much, and those from the blank were mostly more negative than the measured ones.", "threshold_shift_of_all_cells_V": {"mean": -0.544, "standard_error": 0.074, "cells": 127, "mean_from_the_stack_with_no_layer": -0.282}, "r2SCAN": {"vacuum_step_hafnia_less_silica_eV": -0.033, "slab_gap_eV": 4.323, "highest_filled_state_shares": {"O": 0.94, "Si": 0.03, "Hf": 0.02, "Tb": 0.01, "Ca": 0.01}, "lowest_empty_state_shares": {"O": 0.72, "Si": 0.23, "Hf": 0.01, "Tb": 0.02, "Ca": 0.03}, "threshold_shift_V": -1.863, "largest_force_left_eV_per_angstrom": 0.41, "dopants": {"Ca": {"effective_coordination_number": 3.34, "oxygen_bond_angstrom": 2.278, "share_of_its_oxygens_on_Si": 0.83, "share_of_its_oxygens_on_Hf": 0.33}, "Tb": {"effective_coordination_number": 5.52, "oxygen_bond_angstrom": 2.294, "share_of_its_oxygens_on_Si": 0.5, "share_of_its_oxygens_on_Hf": 0.71}}, "Si_O_Si_bridges": 40, "oxygens_on_one_Si": 16, "O_O_bonds": 0}, "structure_from_the_learned_potentials": {"cell_angstrom": [10.5, 10.5, 29.0], "elements": "O O O O Si Si O Si Si Si Si O O Si O O O O Si O O O Si O O O Si Si O Si Si Si Si O O O O Si O O O Si O Si O O O O Si O O O O O O Si Si O Si O O O O O Si O O O O Si O O Hf O O O O O O O O O O O O O O Hf O Hf O Hf O O Hf O O O O O Hf Hf O Hf O O O O O Hf O Hf Hf Hf O Hf O Hf O Hf O O O O O O Hf Hf Hf O Hf O O O Hf Hf Hf O O O O Hf Hf O Tb O O O O Ca Tb Tb O O Tb Ca O O O O O Tb Tb", "tags": "1110011010111111010010010010010001010111011110111000001101001110101001011121111211222112221122121211212122222221122212121212111222121121211211121111111111111111111", "positions_angstrom": [[7.887, 2.665, 12.947], [4.767, 4.942, 13.068], [10.356, 8.11, 14.656], [1.158, 9.436, 7.243], [10.282, 9.322, 8.049], [2.378, 7.044, 11.422], [0.392, 10.057, 16.54], [3.871, 9.848, 6.557], [2.244, 2.075, 11.408], [7.702, 5.45, 6.508], [3.819, 0.234, 9.476], [6.101, 3.726, 11.363], [3.607, 7.045, 10.324], [6.133, 5.115, 12.204], [6.075, 6.31, 11.028], [1.598, 3.142, 10.376], [6.388, 6.367, 6.309], [7.139, 9.06, 11.477], [8.786, 3.986, 8.901], [4.925, 8.612, 6.387], [10.219, 4.671, 9.272], [4.45, 1.598, 8.878], [5.206, 7.167, 7.07], [4.936, 9.92, 10.288], [5.641, 7.363, 8.635], [8.546, 9.056, 5.469], [4.169, 3.477, 13.51], [4.771, 2.083, 7.365], [7.656, 3.997, 5.774], [1.244, 4.631, 9.879], [1.164, 9.407, 5.631], [3.706, 4.853, 7.965], [9.131, 0.048, 5.872], [4.809, 4.964, 9.15], [3.899, 6.18, 7.03], [8.284, 3.277, 10.253], [9.299, 10.493, 7.502], [7.314, 2.667, 11.426], [5.3, 10.345, 12.887], [2.928, 7.275, 12.884], [9.624, 7.906, 7.588], [10.449, 8.744, 11.151], [1.401, 6.181, 16.654], [6.05, 10.208, 11.456], [2.659, 0.746, 10.51], [0.422, 7.996, 5.223], [1.093, 1.71, 12.482], [5.301, 2.544, 14.243], [4.977, 6.427, 9.839], [3.931, 3.467, 7.133], [6.352, 2.299, 7.233], [4.395, 0.877, 6.322], [0.125, 0.099, 5.165], [2.744, 9.601, 5.372], [9.471, 7.551, 11.53], [0.287, 0.496, 13.195], [9.46, 7.758, 5.953], [10.182, 10.051, 12.048], [7.792, 2.586, 6.579], [8.871, 6.288, 5.733], [1.501, 5.693, 11.076], [6.796, 1.162, 11.145], [1.507, 8.355, 11.014], [8.246, 1.367, 5.59], [5.94, 9.08, 15.757], [8.867, 2.793, 7.791], [3.493, 2.714, 12.216], [2.251, 5.004, 8.664], [7.91, 5.144, 8.114], [0.868, 9.142, 15.261], [3.472, 9.816, 8.145], [10.097, 9.295, 9.623], [1.755, 2.447, 18.617], [0.883, 0.542, 18.822], [1.493, 9.525, 23.832], [5.007, 10.459, 15.581], [0.312, 5.836, 19.51], [8.329, 2.489, 20.107], [5.503, 6.022, 19.117], [6.735, 6.027, 23.835], [3.344, 0.792, 18.066], [7.46, 5.383, 13.052], [1.807, 7.775, 22.015], [9.55, 9.53, 23.782], [9.547, 6.034, 23.789], [8.579, 0.866, 18.075], [3.208, 2.458, 20.132], [5.588, 0.778, 23.403], [4.338, 4.285, 21.822], [8.18, 6.031, 22.313], [3.282, 9.578, 20.135], [4.552, 7.78, 19.73], [4.337, 0.778, 21.817], [7.063, 4.28, 22.019], [8.088, 4.041, 14.656], [7.062, 0.779, 22.019], [3.225, 6.096, 20.203], [4.293, 6.037, 23.78], [6.095, 8.468, 17.283], [3.345, 7.885, 18.163], [5.592, 4.279, 23.406], [4.605, 0.731, 19.692], [7.062, 7.779, 22.021], [4.447, 4.235, 19.509], [1.811, 0.778, 22.015], [9.59, 0.779, 21.829], [9.549, 2.529, 23.784], [6.736, 9.529, 23.835], [1.808, 4.281, 22.009], [2.925, 9.527, 22.299], [4.294, 9.53, 23.772], [9.732, 0.976, 19.809], [2.058, 9.574, 17.869], [0.345, 0.777, 23.41], [9.589, 4.281, 21.83], [5.587, 7.778, 23.407], [2.746, 4.329, 18.314], [0.346, 4.278, 23.41], [7.429, 9.555, 15.272], [0.343, 7.776, 23.413], [8.71, 9.582, 20.122], [1.492, 6.024, 23.833], [5.898, 9.376, 19.851], [1.492, 2.531, 23.826], [0.392, 2.657, 20.167], [5.708, 2.596, 19.887], [6.991, 2.546, 18.255], [2.928, 6.029, 22.301], [8.178, 9.529, 22.311], [4.295, 2.53, 23.771], [9.562, 4.219, 19.592], [6.736, 2.529, 23.83], [5.249, 3.453, 17.586], [6.013, 0.719, 18.115], [8.18, 2.529, 22.309], [9.658, 7.584, 19.729], [2.927, 2.53, 22.297], [8.011, 4.293, 18.239], [0.877, 8.228, 18.85], [9.59, 7.776, 21.829], [8.415, 6.021, 20.209], [1.955, 6.359, 18.454], [7.336, 9.648, 18.446], [4.337, 7.777, 21.819], [1.33, 4.296, 15.814], [7.775, 5.704, 15.636], [7.634, 2.428, 15.921], [1.828, 2.198, 16.536], [0.032, 3.417, 17.843], [7.887, 7.686, 10.033], [4.116, 2.026, 16.196], [7.144, 6.219, 17.587], [9.959, 3.691, 14.954], [8.451, 7.895, 18.176], [9.924, 1.627, 16.277], [8.371, 7.635, 13.819], [2.378, 8.83, 15.89], [5.339, 7.948, 14.801], [9.628, 0.882, 14.233], [1.458, 10.154, 14.012], [3.124, 3.66, 14.722], [6.921, 0.949, 14.205], [3.688, 8.976, 13.947]]}, "structure_after_r2SCAN": {"cell_angstrom": [10.5, 10.5, 29.0], "elements": "O O O O Si Si O Si Si Si Si O O Si O O O O Si O O O Si O O O Si Si O Si Si Si Si O O O O Si O O O Si O Si O O O O Si O O O O O O Si Si O Si O O O O O Si O O O O Si O O Hf O O O O O O O O O O O O O O Hf O Hf O Hf O O Hf O O O O O Hf Hf O Hf O O O O O Hf O Hf Hf Hf O Hf O Hf O Hf O O O O O O Hf Hf Hf O Hf O O O Hf Hf Hf O O O O Hf Hf O Tb O O O O Ca Tb Tb O O Tb Ca O O O O O Tb Tb", "tags": "1110011010111111010010010010010001010111011110111000001101001110101001011121111211222112221122121211212122222221122212121212111222121121211211121111111111111111111", "positions_angstrom": [[7.912, 2.524, 12.833], [4.822, 4.791, 12.959], [10.494, 8.038, 14.444], [1.158, 9.436, 7.243], [10.282, 9.322, 8.049], [2.411, 7.016, 11.437], [0.59, 9.937, 16.327], [3.871, 9.848, 6.557], [2.099, 2.049, 11.294], [7.702, 5.45, 6.508], [3.763, 0.254, 9.47], [6.134, 3.648, 11.217], [3.582, 7.076, 10.272], [6.167, 5.015, 12.094], [6.074, 6.28, 11.011], [1.452, 3.146, 10.302], [6.388, 6.367, 6.309], [7.222, 9.043, 10.554], [8.786, 3.986, 8.901], [4.925, 8.612, 6.387], [10.186, 4.775, 9.232], [4.45, 1.598, 8.878], [5.206, 7.167, 7.07], [4.772, 9.997, 10.443], [5.641, 7.363, 8.635], [8.546, 9.056, 5.469], [4.2, 3.315, 13.34], [4.771, 2.083, 7.365], [7.656, 3.997, 5.774], [1.209, 4.663, 9.851], [1.164, 9.407, 5.631], [3.706, 4.853, 7.965], [9.131, 0.048, 5.872], [4.802, 4.98, 9.15], [3.899, 6.18, 7.03], [8.373, 3.293, 10.265], [9.299, 10.493, 7.502], [7.342, 2.583, 11.319], [5.937, 10.0, 12.755], [3.107, 7.143, 12.85], [9.624, 7.906, 7.588], [10.407, 8.661, 11.156], [1.513, 6.21, 16.461], [6.25, 10.125, 11.154], [2.489, 0.758, 10.356], [0.422, 7.996, 5.223], [0.931, 1.666, 12.338], [5.293, 2.271, 13.958], [4.97, 6.453, 9.836], [3.931, 3.467, 7.133], [6.352, 2.299, 7.233], [4.395, 0.877, 6.322], [0.125, 0.099, 5.165], [2.744, 9.601, 5.372], [9.445, 7.435, 11.476], [0.226, 0.413, 13.086], [9.46, 7.758, 5.953], [10.009, 9.967, 12.005], [7.792, 2.586, 6.579], [8.871, 6.288, 5.733], [1.511, 5.682, 11.074], [6.851, 1.138, 10.86], [1.489, 8.328, 11.205], [8.246, 1.367, 5.59], [6.003, 9.024, 15.86], [8.867, 2.793, 7.791], [3.388, 2.648, 12.074], [2.251, 5.004, 8.664], [7.91, 5.144, 8.114], [1.057, 9.038, 15.032], [3.472, 9.816, 8.145], [10.231, 9.216, 9.612], [1.96, 2.445, 18.43], [1.036, 0.553, 18.537], [1.714, 9.545, 23.57], [5.057, 10.321, 15.438], [0.503, 5.857, 19.308], [8.536, 2.51, 19.865], [5.724, 6.004, 18.941], [6.957, 6.047, 23.572], [3.524, 0.789, 17.867], [7.524, 5.234, 12.904], [2.029, 7.795, 21.753], [9.772, 9.55, 23.52], [9.768, 6.054, 23.527], [8.771, 0.923, 17.842], [3.413, 2.485, 19.893], [5.809, 0.797, 23.141], [4.559, 4.304, 21.56], [8.401, 6.05, 22.05], [3.486, 9.578, 19.855], [4.804, 7.835, 19.408], [4.559, 0.797, 21.555], [7.284, 4.299, 21.757], [8.269, 3.945, 14.5], [7.284, 0.798, 21.756], [3.439, 6.106, 19.933], [4.515, 6.057, 23.518], [6.036, 8.351, 17.362], [3.498, 7.882, 17.905], [5.813, 4.299, 23.144], [4.842, 0.729, 19.461], [7.283, 7.799, 21.759], [4.632, 4.264, 19.269], [2.032, 0.797, 21.752], [9.811, 0.799, 21.566], [9.771, 2.548, 23.521], [6.958, 9.549, 23.572], [2.029, 4.301, 21.747], [3.147, 9.546, 22.036], [4.516, 9.55, 23.51], [9.918, 0.99, 19.57], [2.252, 9.563, 17.65], [0.566, 0.797, 23.147], [9.81, 4.301, 21.567], [5.808, 7.798, 23.145], [2.922, 4.322, 18.043], [0.567, 4.298, 23.148], [7.516, 9.681, 15.848], [0.564, 7.796, 23.151], [8.922, 9.604, 19.834], [1.713, 6.044, 23.571], [6.122, 9.474, 19.632], [1.714, 2.551, 23.564], [0.598, 2.658, 19.936], [5.907, 2.611, 19.657], [7.176, 2.566, 18.038], [3.149, 6.048, 22.039], [8.399, 9.549, 22.049], [4.516, 2.549, 23.509], [9.776, 4.237, 19.355], [6.958, 2.548, 23.568], [5.438, 3.512, 17.373], [6.182, 0.758, 17.833], [8.401, 2.548, 22.047], [9.845, 7.613, 19.476], [3.148, 2.55, 22.034], [8.251, 4.268, 17.984], [1.065, 8.242, 18.639], [9.811, 7.796, 21.566], [8.595, 6.038, 19.914], [2.136, 6.361, 18.243], [7.566, 9.677, 18.121], [4.558, 7.797, 21.557], [1.461, 4.281, 15.675], [8.061, 5.657, 15.431], [7.682, 2.461, 15.754], [1.973, 2.116, 16.342], [0.252, 3.446, 17.619], [8.064, 7.336, 9.767], [4.277, 2.019, 16.055], [7.36, 6.177, 17.441], [10.132, 3.55, 14.745], [8.632, 7.905, 17.91], [10.209, 1.542, 16.153], [8.547, 7.303, 13.77], [2.588, 8.773, 15.597], [5.727, 7.898, 14.745], [9.584, 0.76, 14.166], [1.483, 10.126, 13.801], [3.253, 3.568, 14.604], [7.094, 0.832, 14.2], [4.015, 8.86, 13.789]]}, "notes_on_the_results": {"known_limit": "Where our DFT code holds a lanthanide's 4f shell in the core, it uses pslibrary's PAW files with an added f projector. That projector was set by agreement with VASP, so a repeat in VASP isn't wholly independent. "}, "run_times": ["melt and quench of 2 cells with the learned potential PET-MAD, 64 runs (163 atoms): 2,043 to 5,479 s each on 4 vCPUs (AMD EPYC, Intel Xeon).", "r²SCAN relaxation in our DFT code, 127 runs (163 atoms): 131 to 1,026 s each on 16 vCPUs (AMD EPYC, Intel Xeon).", "HSE06 single point in our DFT code, 4 runs (163 atoms): 568 to 912 s each on 16 vCPUs (AMD EPYC, Intel Xeon)."]}